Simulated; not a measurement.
{"formula": "Lu3Ir3Ga8", "space_group": "Immm", "property": "optical response and colour of a metal", "method": {"name": "r²SCAN", "program": "dft", "known_error": "In our tests on 21 metals, its reflectance near 633 nm missed the measured one by 4 percentage points in the median, but by 19 to 28 in copper, TiN and AuAl₂, and in an earlier test by 38 in VN."}, "notes": ["The spectrum is that of independent particles, without local fields or spin–orbit coupling. The free electrons' damping isn't calculated, but taken as 0.1 eV. The transitions between bands are smeared by 0.1 eV, and their lifetimes, which would smooth peaks and dips, are left out.", "A reflectance is a flat surface's at normal incidence, and the colour is that of its mirror reflection in daylight. They and ε are means over polarisations. The film is free-standing and has that mean ε, and the sunlight is AM1.5G. The sphere is far smaller than the wavelength, and a value for a range is a mean over photon energy.", "The lowest plasmon is taken as the first energy at which ε₁ rises through zero with an ε₂ under 2, or under 5 if that zero is sharp. The strongest peak of energy loss can lie far higher. Over 8 eV ε₁ often grazes zero, so the plasmon can be many eV wide, and another zero could have counted. Its energy hasn't been tested against measurement."], "structure": {"cell": {"a": 4.122, "b": 9.687, "c": 12.214}, "sites": [["Lu", "2a", 0, 0, 0], ["Lu", "4i", 0, 0, 0.3328], ["Ir", "2d", 0.5, 0, 0.5], ["Ir", "4h", 0, 0.2236, 0.5], ["Ga", "8l", 0, 0.2848, 0.1241], ["Ga", "8l", 0, 0.3715, 0.3287]], "relaxed_in": "r²SCAN", "starting_structure": "a calculated one from the Materials Project"}, "values": {"unscreened_plasma_energy_of_free_electrons_eV": 3.17, "least_unscreened_plasma_energy_over_polarisations_eV": 2.38, "polarisation_of_plasmon_and_onset": "along a", "lowest_plasmon_eV": 15.53, "interband_onset_eV": null, "reflectance_percent": {"450 nm": 48, "550 nm": 51, "633 nm": 49, "650 nm": 48}, "permittivity_at_633_nm": {"ε1": 7.0, "ε2": 19}, "interband_ε2": {"0.5 eV": 59, "0.75 eV": 33, "1 eV": 35, "1.25 eV": 27, "1.5 eV": 19, "2 eV": 19, "3 eV": 18, "5 eV": 9.5}, "colour_CIELAB": {"L*": 76, "a*": -1, "b*": 2, "C*": 2}, "sunlight_absorbed_by_an_opaque_piece_percent": 46, "daylight_through_a_10_nm_film_percent": 23, "width_of_hyperbolic_range_eV": 0.0, "absorption_of_a_small_sphere_in_water_um2_per_um3": {"400 to 700 nm": 12, "700 to 1350 nm": 5.8}, "mean_interband_ε2_from_800_to_2500_nm": 32}, "ground_state": {"method": "r²SCAN", "program": "dft", "energy_above_hull_meV_per_atom": 73, "magnetic_order": "none"}, "notes_on_the_results": {"notes": ["The free electrons' plasma energy is 3.17 eV (3.5 along a, 3.4 along b and 2.4 along c). The plasmon is given for light polarised along a, where the crystal conducts best. That polarisation's ε₁ first rises through zero at 0.77 eV, but with an ε₂ of 24 that is too damped to count as a plasmon. The lowest zero that is sharp, or has little loss, is the plasmon at 15.53 eV.", "For light polarised along a, the ε₂ of the transitions between bands is already over 1 at 0.3 eV, the lowest energy that is looked at, so no onset is given. A clear window, in which it stays under 1 just above the plasmon, is looked for only where the plasmon lies under 5 eV.", "At 633 nm, depending on the polarisation, it reflects 52% along a, 46% along b and 48% along c, a contrast of 6 points.", "The absorption of a small sphere of it in water has no strong, clear peak between 0.5 and 5 eV, but rises to 54 μm² per μm³ by 5 eV. The sphere's plasmon needs ε₁ near −3.5 and a small ε₂.", "From 0.49 eV to 1.24 eV, ε₁ is negative for one polarisation and positive for another, and that is the widest of several such stretches. But to count as hyperbolic it has to be larger in size than ε₂ in both, and no such range is 0.05 eV wide. Within that stretch it comes nearest at 0.76 eV, where ε is −1.4 + 24i along a, −31 + 39i along b and 18 + 41i along c."]}, "run_times": {"this_property": ["r²SCAN single point with independent-particle optics (14 atoms, 288 k-points, 144-point k-mesh for the optics, 219 bands, k·p interpolation between the k-points): 4.2 min on 4 vCPUs (AMD EPYC)."]}}